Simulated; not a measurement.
{"formula": "NaPbNpBr6", "space_group": "P-31c", "property": "band gap", "method": {"name": "HSE06, without phonons or spin–orbit coupling", "program": "dft", "known_error": "We have no test on such magnets, and in our tests on four magnetic dioxides of actinides HSE06 missed the measured gap by 0.3 eV on average."}, "notes": ["Spin–orbit coupling, which is left out, splits a partly filled f shell, and may change this gap markedly.", "The remaining notes are on the crystal's structure and ground state.", "A partly filled 5f shell has several states in r²SCAN, and a calculation can end in one that is up to 0.1 eV per atom above the lowest, with another gap and another ranking of the magnetic orders.", "The ground state's moments on neptunium are the spins alone, without the orbital moments that spin–orbit coupling brings. The real moments on neptunium, and their order, may be quite different, or they may vanish.", "r²SCAN puts the filled 5f levels of neptunium too high and the empty ones too low, so the real gap may be much wider than r²SCAN's, as it was by 1.5 to 2 eV in our tests of three dioxides.", "r²SCAN+rVV10 can choose the wrong magnetic order, or give one to a crystal that really has none."], "caution": "The crystal's structure or ground state is in some doubt; see the notes after the results.", "values": {"band_gap_eV": 3.6, "gap_type": "direct", "valence_top_at": "Γ", "conduction_bottom_at": "Γ", "least_direct_gap_eV": 3.6, "band_gap_with_spin_orbit_eV": null}, "structure": {"cell": {"a": 7.425, "c": 12.89}, "sites": [["Na", "2b", 0, 0, 0], ["Pb", "2c", "1/3", "2/3", 0.25], ["Np", "2d", "2/3", "1/3", 0.25], ["Br", "12i", 0.0138, 0.3482, 0.6209]], "relaxed_in": "r²SCAN+rVV10", "starting_structure": "a calculated one from the Alexandria database"}, "ground_state": {"method": "r²SCAN+rVV10", "program": "dft", "energy_above_hull_meV_per_atom": 55, "band_gap_eV": 1.85, "band_gap_with_spin_orbit_eV": 1.71, "magnetic_order": "ferromagnetic", "kind_of_order_is_decided_in_this_method": false}, "notes_on_the_results": {"notes": ["Both edges belong to the majority spin.", "HSE06 with spin–orbit coupling isn't set up here for magnets. The change that the coupling makes in r²SCAN+rVV10 would leave a gap of 3.46 eV, but what it does to this partly filled shell there needn't hold in HSE06.", "The remaining notes are on the crystal's structure and ground state.", "The magnetic order is undecided, since the lowest states are too close to rank with confidence."]}, "run_times": {"this_property": ["HSE06 single point with band energies (18 atoms, 18 k-points, bands at 2 k-points, spin-polarised): 6.8 min on 16 vCPUs (Intel Xeon).", "HSE06 single point with band energies (18 atoms, 18 k-points, bands at 2 k-points, spin-polarised): 3.4 min on 32 vCPUs (Intel Xeon).", "PBEsol+U single point, 2 runs (18 atoms, 2×2×2 k-mesh, spin-polarised): 22 to 49 s each on 4 vCPUs (Intel Xeon).", "PBEsol+U search for the lowest filling of the orbitals (18 atoms, 2×2×2 k-mesh, spin-polarised, light settings): 48 s on 4 vCPUs (Intel Xeon).", "Together these used 3.8 vCPU-hours."]}}